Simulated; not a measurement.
{"formula": "HgCdSeS", "space_group": "R3m", "property": "lattice thermal conductivity", "of": {"temperature_K": 600}, "method": {"name": "the phonons' Boltzmann equation with three-phonon, four-phonon and isotope scattering, and wave-like tunnelling between branches, on forces from r²SCAN+rVV10", "program": "The DFT code, phono3py 4.13 and FourPhonon 1.3, with our own scripts for the force constants", "known_error": "In our tests near 300 K, some in PBEsol, crystals that were too anharmonic for this method or had imaginary modes came out at 0.3 to 4 times the measured value."}, "notes": ["Hg and Cd are ordered here on sites with like surroundings, over which a real sample may mix them at random. The conductivity is the ordered model's. Scattering by disorder is left out, so the disordered alloy's may be several times lower, above all where it mixes unlike masses.", "Wavevectors q are in the reciprocal axes of the conventional cell.", "The values leave out spin–orbit coupling.", "The remaining notes are on the crystal's structure and ground state.", "The ground state's two gaps alone don't show whether spin–orbit coupling has inverted the bands."], "caution": "Some of these results are doubtful; see the notes after them.", "values": {"conductivity_W_per_m_K": null}, "structure": {"cell": {"a": 4.239, "c": 20.782}, "sites": [["Hg", "3a", 0, 0, 0], ["Cd", "3a", 0, 0, 0.4917], ["Se", "3a", 0, 0, 0.6192], ["S", "3a", 0, 0, 0.1227]], "relaxed_in": "r²SCAN+rVV10", "starting_structure": "a calculated one from the Alexandria database"}, "ground_state": {"method": "r²SCAN+rVV10", "program": "dft", "energy_above_hull_meV_per_atom": 37, "magnetic_order": "none"}, "notes_on_the_results": {"notes": ["The conductivity isn't settled, since in displacements as large as thermal motion's at 600 K the cubic forces are 36.4% of the harmonic ones, and we trust force constants of the lattice at rest only up to 30%. The fitted force constants give no imaginary phonon.", "Its phonons' widths are on average 28.1% of their frequencies, counting none as over 100%, where we trust this perturbation theory only up to 8%. Without four-phonon scattering, whose calculated rates are unsure once they are so high, the mean width would be 7.0%. The solution itself came to 0.42 W/(m K), as a mean over directions. That and the figures below may be far off, and count as no values. In our tests, crystals that were too anharmonic mostly came out at 0.4 to 0.9 times their measured conductivities, but CuI at 4 times. The force constants were fitted to the forces in 150 randomly displaced supercells, without the long-range forces of Born charges, for which the crystal's gap in r²SCAN+rVV10 is too narrow.", "By direction, the solution came to 0.49 W/(m K) in the plane of a and b, and 0.30 along c.", "The heat capacity is 1.52 MJ/(m³ K). In displacements as large as classical thermal motion's, the cubic forces are 36% of the harmonic ones. The strongest bonds set that figure, which says little of a loosely held atom. Over all the modes, most of which carry little heat, the phonons' widths are on average 28.1% of their frequencies, and would be 7.0% without four-phonon scattering. Four-phonon collisions make 59% of the scattering of those that carry the heat.", "Half of the heat is carried by phonons below 57 cm⁻¹, and nine tenths below 115, in a spectrum that reaches 279 and whose widest gap runs from 194 to 235. Half is carried by free paths of over 1.8 nm, in modes that hold 4.3% of the heat capacity. Half is carried by phonons that are faster than 1.4 km/s, and half by those that live longer than 1.1 ps. These medians follow whichever modes still carry the heat, so more scattering can raise them.", "By frequency, in steps of 20 cm⁻¹ from zero, the shares of the heat are 16, 11, 27, 17, 12, 10, 2 and 1%, with 5% above 160. By branch, counted from the lowest at each wavevector, the first 6 carry 6, 10, 10, 24, 32 and 13%, and the other 6 together 5%.", "These are the 8 modes with the largest shares of the heat on this mesh of 3,249 wavevectors, each with its number of equivalent wavevectors, its frequency, speed and lifetime, and their joint share: branch 2 at q = (1/19, 0, 0), ×6, 7 cm⁻¹, 1.4 km/s, 33 ps, 3.2%; branch 1 at q = (1/19, 0, 0), ×6, 6 cm⁻¹, 1.4 km/s, 18 ps, 1.7%; branch 3 at q = (1/19, 0, 0), ×6, 16 cm⁻¹, 2.9 km/s, 3.6 ps, 1.4%; branch 2 at q = (0, 1/19, 1/3), ×6, 11 cm⁻¹, 1.5 km/s, 12 ps, 1.3%; branch 5 at q = (1/19, 1/19, 1/3), ×12, 39 cm⁻¹, 3.2 km/s, 1.0 ps, 0.8%; branch 2 at q = (0, 0, 1/3), ×2, 7 cm⁻¹, 1.1 km/s, 28 ps, 0.8%; branch 1 at q = (0, 0, 1/3), ×2, 7 cm⁻¹, 1.1 km/s, 28 ps, 0.8%; branch 5 at q = (2/19, 1/19, 2/3), ×12, 57 cm⁻¹, 2.9 km/s, 1.3 ps, 0.7%. The modes nearest Γ also stand for the longer waves that the mesh misses, so their shares, and those of the lowest frequencies, depend on the mesh. The four-phonon rates are sampled at random, so the lifetime and share of a mode that is scattered mostly that way can be far off.", "It would be 131% higher without four-phonon scattering, the same with one isotope of each element, and 1% lower by relaxation times, which treat every collision as resisting the flow. The rise without four-phonon scattering is more than those collisions' share suggests, partly since it rests on modes with little other scattering, which are sampled coarsely. Tunnelling between modes gives 41% of it, or 0.17 W/(m K), which is left out of the shares of the heat above. Our own correction for the longest sound waves, which phono3py's mesh samples poorly, gives 3% of the conductivity. In grains of 100 nm, whose walls scatter every phonon, it is 0.41 W/(m K), or 98% as much. Of the heat in those grains, tunnelling aside, half is carried below 58 cm⁻¹ and nine tenths below 115, and the lowest three branches carry 23%. With the bulk crystal's tunnelling, the conductivity within such a grain is 0.47 W/(m K) along a, 0.47 along b and 0.29 along c. Tunnelling isn't calculated again for the mean values without four-phonon scattering, with one isotope of each element and in grains, but is held at 0.17 W/(m K).", "By the fitted force constants, the lowest optical mode at Γ is 23 cm⁻¹, moving the atoms mostly perpendicular to c, with 52% of its kinetic energy on Cd, 31% on Hg and 13% on S; and the lowest mode of the waves that double the cell, at q = (0, 1/2, 1), is 9 cm⁻¹, moving the atoms mostly perpendicular to c, with 83% of its kinetic energy on Hg and 17% on Se. Under 40 cm⁻¹ the fit can be off by tens of cm⁻¹, and can hide a weak instability.", "At 600 K its phonons are strongly damped. Heat then also shifts their frequencies, which is left out, and can change the value by a third or more.", "In its harmonic spectrum, by frozen waves, a mode at Γ or on the zone's boundary is too soft, beside the calculation's noise, to be sure of its frequency or that it's real.", "The remaining notes are on the crystal's structure and ground state.", "In r²SCAN+rVV10, a gap as narrow as this crystal's is often half the real one, or less."]}, "run_times": {"this_property": ["Drawing of randomly displaced supercells: 1 s on 4 vCPUs (AMD EPYC).", "r²SCAN+rVV10 single point, 150 runs: from 10 s (16 atoms, 36 k-points) to 1.8 min (32 atoms, 48 k-points) on 16 vCPUs, summing to 63 min.", "r²SCAN+rVV10 single point, 4 runs (16 atoms, 3×3×3 k-mesh): 21 to 24 s each on 4 vCPUs (AMD EPYC), summing to 90 s.", "phono3py and FourPhonon, phonon Boltzmann transport with three-phonon scattering and randomly sampled four-phonon processes, after a fit of force constants to given forces (4 atoms, 3,249 three-phonon q-points): 2.5 min on 16 vCPUs (Intel Xeon).", "Together these used 18 vCPU-hours."]}}